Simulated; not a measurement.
{"formula": "Ca4In2N", "space_group": "I4_1/amd", "property": "Seebeck coefficient against doping and temperature", "of": {"carriers": "electrons"}, "method": {"name": "Boltzmann equation at a constant relaxation time, on r²SCAN's bands with spin–orbit coupling", "program": "The DFT code and BoltzTraP2 26.3.1", "known_error": "In our tests on six undoped semimetals at 300 K, it had the wrong sign in four, and missed the measured coefficients by 9 to 177 μV/K. In later tests with the DFT code on ScAs and WSi₂, whose bands overlap by over 1 eV, it had the right signs, and missed their small coefficients by up to 7 μV/K. Our only test on a doped crystal whose bands overlap by over 0.1 eV in r²SCAN was Cu₃SbSe₄, which is really a semiconductor, and there it missed measured coefficients by up to 340 μV/K. Our checks add no k-points between the lines that a note describes, so a value can occasionally be off by several times what they show, above all where many bands cross near an edge, as in a supercell."}, "notes": ["Each mass is that of one parabolic band with as many electrons and the same conductivity or Seebeck coefficient. Those are of the electrons alone, and count the undoped crystal's own among them. The Seebeck mass is null where no such band was found.", "The values without an axis are for grains of all orientations side by side.", "While one sign of carrier conducts, the coefficient depends on how the relaxation time changes with energy, and not on its length. The second set of values has scattering in proportion to the density of states, which in doped crystals missed measurements by more, nearly always falling short, and sometimes had the wrong sign. Among undoped semimetals it had the measured sign in CoSi, NbP, NbAs, TaAs and ScAs, but on r²SCAN's bands not in Fe₂VAl.", "Doping only moves the Fermi level in the static crystal's bands, which is crude at 10²¹ per cm³. Phonon drag and polarons are left out, and whether the crystal can be so doped or so heated isn't calculated."], "caution": "Some of these results are doubtful; see the notes after them.", "structure": {"origin_choice": 2, "cell": {"a": 4.9, "c": 28.987}, "sites": [["Ca", "8e", 0, 0.25, 0.1242], ["Ca", "8e", 0, 0.25, 0.7939], ["In", "8e", 0, 0.25, 0.2847], ["N", "4a", 0, 0.75, 0.125]], "relaxed_in": "r²SCAN", "starting_structure": "a calculated one from the Materials Project"}, "values": {"net_doping_per_cm3": [1e+18, 1e+19, 1e+20, 1e+21], "seebeck_coefficient_microvolt_per_K": {"300 K": [13, 13, 12, 10], "600 K": [23, 23, 23, 21], "900 K": [31, 31, 31, 32]}, "seebeck_coefficient_with_scattering_by_density_of_states_microvolt_per_K": {"300 K": [-15, -15, -16, -5], "600 K": [-9, -9, -10, -8], "900 K": [-8, -8, -8, -7]}, "seebeck_coefficient_by_axis_microvolt_per_K": {"a": {"300 K": [15, 14, 14, 9], "600 K": [25, 25, 24, 21], "900 K": [32, 32, 32, 31]}, "c": {"300 K": [-4, -4, -2, 15], "600 K": [10, 10, 11, 28], "900 K": [23, 23, 24, 42]}}, "conductivity_over_relaxation_time_1e18_per_ohm_m_s": {"300 K": [130, 130, 130, 110], "600 K": [130, 130, 130, 110], "900 K": [130, 130, 130, 110]}, "conductivity_over_relaxation_time_by_axis_1e18_per_ohm_m_s": {"a": {"300 K": [180, 180, 170, 150], "600 K": [180, 180, 180, 150], "900 K": [180, 180, 180, 150]}, "c": {"300 K": [41, 41, 41, 38], "600 K": [40, 40, 40, 36], "900 K": [38, 38, 38, 33]}}, "undoped_seebeck_coefficient_microvolt_per_K": {"300 K": 13, "600 K": 23, "900 K": 31}, "undoped_seebeck_coefficient_with_scattering_by_density_of_states_microvolt_per_K": {"300 K": -15, "600 K": -9, "900 K": -8}, "undoped_seebeck_coefficient_by_axis_microvolt_per_K": {"a": {"300 K": 15, "600 K": 25, "900 K": 32}, "c": {"300 K": -4, "600 K": 10, "900 K": 23}}, "undoped_conductivity_over_relaxation_time_1e18_per_ohm_m_s": {"300 K": 130, "600 K": 130, "900 K": 130}, "undoped_conductivity_over_relaxation_time_by_axis_1e18_per_ohm_m_s": {"a": {"300 K": 180, "600 K": 180, "900 K": 180}, "c": {"300 K": 41, "600 K": 40, "900 K": 38}}, "undoped_carriers_of_each_sign_per_cm3": {"300 K": 2.2e+21, "600 K": 2.2e+21, "900 K": 2.3e+21}, "fermi_level_above_the_conduction_band_bottom_eV": {"300 K": [0.98, 0.98, 0.99, 1.08], "600 K": [0.99, 0.99, 1.0, 1.09], "900 K": [1.0, 1.0, 1.01, 1.1]}, "conductivity_mass_in_electron_masses": {"300 K": [1.4, 1.4, 1.4, 1.5], "600 K": [1.4, 1.4, 1.4, 1.5], "900 K": [1.4, 1.4, 1.4, 1.6]}, "seebeck_mass_in_electron_masses": {"300 K": [0.27, 0.27, 0.26, null], "600 K": [0.24, 0.24, 0.24, 0.18], "900 K": [0.22, 0.22, 0.21, 0.14]}, "overlap_of_these_bands_eV": 1.82}, "ground_state": {"method": "r²SCAN", "program": "dft", "energy_above_hull_meV_per_atom": 0, "magnetic_order": "none"}, "notes_on_the_results": {"notes": ["The undoped crystal's own electrons and holes change the coefficient by 10 μV/K or more up to 10²¹ per cm³ at 300 K, up to 10²¹ at 600 K and up to 10²¹ at 900 K, and the second set's often at heavier doping and lower temperature too. Those values, of which some even have their sign reversed, hang on the overlap, and on giving electrons and holes the same relaxation time. r²SCAN can close a real gap. HSE06 gives these bands no gap.", "The bands have an overlap of 1.82 eV, against an overlap of 1.85 eV without spin–orbit coupling. A narrow gap or an overlap can change much with the method, and these results with it.", "The sums count the calculated bands' states within 1.2 eV of the band edges, with BoltzTraP2's limit on the Fermi function's argument (fd._FD_XMAX) set to 60. For the second set, our script finds the mean squared velocity at each energy in bins of 0.005 meV, on up to eight randomly shifted k-meshes.", "BoltzTraP2 interpolated the bands from 1,360 k-points that symmetry leaves distinct, and misses further points in and around the overlap by about 3 meV. The crystal's lattice planes lie up to 14.5 Å apart, so each k-point near a band edge was put on a line of 16 across the zone, at right angles to those planes. As a check, the sums were repeated with lines of half as many, and with a Fourier series that is smoother from one line to the next, and on a coarser mesh of the interpolated bands, each time with other random shifts. That changes the given tables of Seebeck coefficients and conductivities by 2% or less, with a coefficient's size taken as at least 86 μV/K and at most 500.", "If the real crystal has a gap, even HSE06 may leave it too narrow or closed, since the structure was relaxed without one, which can move the bonds that set it.", "The undoped values hang on the overlap, and the coefficient above all on the assumption that electrons and holes have the same relaxation time. At 300, 600 and 900 K the two sets disagree even in its sign, so the bands alone don't settle it.", "No doping that was calculated gives the coefficient the carriers' own sign, so they have no power factor."]}, "run_times": {"this_property": ["r²SCAN+SOC single point with band energies, 10 runs (14 atoms, 144 k-points): from 22 s (bands at 21 k-points) to 3.6 min (bands at 191 k-points) on 16 vCPUs, summing to 17 min.", "BoltzTraP2, band interpolation and Boltzmann transport, 4 runs (14 atoms, 23 bands): from 40 s to 80 s (both of those: 1,360 irreducible k-points) on 4 vCPUs (AMD EPYC), summing to 3.5 min.", "Together these used 4.8 vCPU-hours."]}}